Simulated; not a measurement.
{"formula": "FeCr2O4", "space_group": "Fd-3m", "property": "the elastic constants, and the bulk, shear and Young's moduli", "method": {"name": "small strains, starting from the crystal as relaxed in PBEsol", "program": "our DFT code", "run_in": "PBEsol", "as_run": ["Our DFT code strained the relaxed crystal, in PBEsol."], "in_general": "The cell is strained slightly along each independent direction, its atoms are relaxed, and the elastic constants are read from the stresses, in the ground state's own method and magnetic order. The moduli are Hill's means for a dense polycrystal at 0 K. They say how a perfect crystal gives at first, and nothing of when it yields or breaks. Our DFT code, VASP or ABINIT gives the forces and stresses, and our own scripts fit the constants to them. Outside our DFT code they also relax the atoms, and they correct VASP's stress for its cutoff.", "caveats": ["The ground state's runs didn't search the filling of the open d or f shell, so a state of lower energy, perhaps with a gap, may have been missed."]}, "notes": ["Our DFT code strained the relaxed crystal, in PBEsol."], "values": {"bulk_modulus_in_GPa": 196, "shear_modulus_in_GPa": 60, "Young's_modulus_in_GPa": 162}, "structure": {"origin_choice": 2, "cell": {"a": 8.255}, "sites": [["Fe", "8a", 0.125, 0.125, 0.125], ["Cr", "16d", 0.5, 0.5, 0.5], ["O", "32e", 0.2604, 0.2604, 0.2604]], "relaxed_in": "PBEsol", "starting_structure": "a measured one from the Crystallography Open Database"}, "notes_on_the_results": {"notes": ["Elastic constants in GPa (atoms relaxed under strains of about 2%, averaged over magnetic domains): C₁₁ = 261, C₁₂ = 163, C₄₄ = 68.1.", "A polycrystal, by Hill's mean: bulk modulus 196 GPa, shear modulus 59.6 GPa, Young's modulus 162 GPa, Poisson's ratio 0.36."]}, "run_times": {"this_calculation": ["Our DFT code, PBEsol relaxation in a fixed cell for the elastic constants, 5 runs (14 atoms, 12×12×12 k-mesh, spin-polarised): from 39 s (3 steps) to 5.4 min (6 steps) on 16 vCPUs (AMD EPYC), summing to 20 min."]}}